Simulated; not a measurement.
{"film": "amorphous HfSiO₄", "guest": "Rh", "charge": "0", "method": "Plane-wave PAW DFT in our DFT code, at Γ, in fixed periodic cells with one added atom of the guest. Many starts were proposed by a learned potential, and r²SCAN found every structure here, with a cutoff of 330 eV, coarse grids and a held total spin. Energies are single points at those structures, with a free spin and the program's search for lower electronic states, in r²SCAN, r²SCAN+rVV10 and PBEsol at 570 eV, and in HSE06 and DD-PBE0 at 510 eV. (The cutoffs are smooth, and the program's warnings quote their upper ends, 10% higher.) Another method may prefer another site, spin or path than r²SCAN's. DD-PBE0 is PBE0 with 1/ε∞ of exact exchange, here 0.33. A full shell with a wide gap was tested for a magnetic state only in r²SCAN. There is no spin–orbit coupling, and no thermal or zero-point term. A cell's highest filled and lowest empty Kohn–Sham levels are given where they lie at the guest, shifted for its images, which can put them outside the gap.", "cells": "The film is modelled by 6 periodic cells, with no surface, which were chosen from 8 for a low energy, a wide gap and few dangling bonds. First the learned potential PET-MAD-S 1.6 quenched them from the melt at a median rate of about 70 K/ps, with springs to keep hot anions from pairing. r²SCAN, in an earlier build of our DFT code, then aged each by keeping whichever of over 100 local disturbances lowered it, and r²SCAN+rVV10 relaxed it to zero stress. This record uses 3 of them.", "check_against_measurements": "This film and charge haven't been checked. In the method's main check, which it missed, singly charged ions' barriers in SiO₂ and As₂Se₃ were about a quarter too low. Six looser comparisons were from 56% too low to 31% too high, and four disputed or doubtful measurements were missed by factors of 2 to 9.", "known_errors": "Cells' barriers scatter by a median 21% of their mean. A missed chain leaves a barrier too high, and a missed site too low. Searched twice as hard from another seed, 11 barriers under 2.8 eV moved by a mean of 7% (37% at worst). Higher ones are usually too high: 11 moved by a mean of 12% (39% at worst), mostly downwards. The RPA, at r²SCAN's structures, differed from 113 full shells' barriers by a mean of 4%, and VASP's r²SCAN from 14 barriers by 1%. In cells four times as large, 9 barriers at charge +1 moved by a mean of 1.4%, and 3 other saddles weren't found again. Real films have rarer and deeper traps, and other defects, than a few small cells do.", "film_alone": {"atoms_in_a_cell": {"Hf": 18, "O": 72, "Si": 18}, "density_g_per_cm3": 5.52, "r²SCAN_permittivity_at_Γ_as_a_median_of_three_cells": {"static": 8.7, "optical": 3.03}, "gap_at_Γ_eV": {"r²SCAN": 4.81, "r²SCAN+rVV10": 4.77, "PBEsol": 4.25, "HSE06": 5.96, "DD-PBE0": 7.52}}, "definitions": "A cell's barrier is the highest top on the lowest chain of hops found that takes the guest from its lowest site to a site at least 10 Å away, and counts from the lowest site. The search, in r²SCAN, pulled the guest from the low sites in many directions, ran elastic bands between some of them, converged the saddles that mattered, and relaxed to both sides of each. The other methods were run only at the first site and r²SCAN's one or two highest tops, so they can miss their own highest. It's that atom's own barrier, with no field and no other defect. The charge is the whole cell's, and the barrier has no correction for its images. The film's strain energy is that of its atoms as they stand, with the guest taken away, over the untouched film. Its lasting change compares the last site with the first, each emptied and relaxed. Two of the film's atoms count as bonded up to 0.33 Å over their covalent radii's sum, unless both are Si, Ge, B or P and they share two or more N, O or C neighbours. A bond is listed as broken or made only if their distance also changes by over 0.5 Å, and a metal's contacts with metals, Si or Ge aren't listed.", "this_charge's_mean_energy_over_the_stablest_at_mid-gap_eV": {"r²SCAN": 0.25, "HSE06": 0.63}, "mean_barrier_eV": {"r²SCAN": 1.37, "r²SCAN+rVV10": 1.39, "PBEsol": 1.41, "HSE06": 1.31, "DD-PBE0": 1.33}, "methods_spread_percent_of_r²SCAN's": 7, "methods_agree_on_the_cells'_order": true, "rates": {"about": "log₁₀ of the rate a second of such a move, from each method's mean barrier, with an assumed prefactor of 10¹³ a second, no field, and the film and the charge unchanged. An error of 0.2 eV is 1.5 powers of ten at 400 °C.", "100 °C": {"r²SCAN": -5.5, "r²SCAN+rVV10": -5.8, "PBEsol": -6.0, "HSE06": -4.7, "DD-PBE0": -5.0, "r²SCAN's_slowest_and_fastest_cells": [-10.8, 0.8]}, "400 °C": {"r²SCAN": 2.7, "r²SCAN+rVV10": 2.6, "PBEsol": 2.4, "HSE06": 3.2, "DD-PBE0": 3.0, "r²SCAN's_slowest_and_fastest_cells": [-0.2, 6.2]}}, "by_cell": {"cell 1": {"search": "276 pulls and 10 bands met 126 sites and 30 converged saddles, in 9,183 force calls, of which the last 4,089 gained little or nothing.", "barrier_eV": {"r²SCAN": 1.76, "r²SCAN+rVV10": 1.79, "PBEsol": 1.73, "HSE06": 1.7, "DD-PBE0": 1.71}, "r²SCAN": {"lowest_site": {"film's_bonds_changed": {"broken": {"Hf–O": 2, "Si–O": 1}, "made": {"Hf–O": 3}}, "neighbours_Å": "O 2.15, O 2.18, O 2.27, Hf 2.69", "guest's_Bader_charge_e": 0.14, "cell's_moment_μB": 1.0, "guest's_Hirshfeld_moment_μB": 0.82, "highest_filled_level": {"over_the_film's_valence_edge_eV": 1.63, "share_on_the_guest": 0.59}, "lowest_empty_level": {"over_the_film's_valence_edge_eV": 3.55, "share_on_the_guest": 0.65}, "film's_strain_energy_eV": 1.1, "atoms_within_3.6_Å_of_the_guest_xyz": "O 2.04 0.60 -0.31; O -2.10 -0.57 0.17; O 0.84 -2.10 -0.21; Hf -0.37 1.64 2.11; O -1.76 2.03 0.56; Hf 0.63 -2.03 1.86; O -0.75 -1.63 -2.26; Si 0.76 -2.11 -1.83; Si -2.74 0.93 -0.19; Si 2.37 0.40 -1.91; O 1.19 0.27 2.81; O 1.83 -1.02 -2.39; Hf 2.81 0.26 1.50; O -1.09 -1.19 2.85; O 1.15 2.69 1.60; O -2.80 1.12 -1.82"}, "highest_top": {"distance_from_the_lowest_site_Å": 10.3, "film's_bonds_changed_since_then": {"broken": {"Hf–O": 3}, "made": {"Hf–O": 2, "Si–O": 1}}, "neighbours_Å": "O 2.05, O 2.21, O 2.27, Hf 2.54", "guest's_Bader_charge_e": 0.24, "cell's_moment_μB": 1.0, "guest's_Hirshfeld_moment_μB": 0.92, "highest_filled_level": {"over_the_film's_valence_edge_eV": 2.4, "share_on_the_guest": 0.77}, "lowest_empty_level": {"over_the_film's_valence_edge_eV": 3.71, "share_on_the_guest": 0.76}, "film's_strain_energy_eV": 1.97, "atoms_within_3.6_Å_of_the_guest_xyz": "O -1.41 -0.80 1.25; O 0.43 1.22 -1.79; O 1.98 -1.00 -0.43; Hf -1.67 1.21 1.47; O -0.59 2.74 0.47; O 0.37 -1.85 -2.17; Hf 1.70 -0.29 -2.41; Hf 1.03 -2.78 -0.26; Si -2.22 -2.15 0.78; O -1.15 -3.10 -0.04; O -3.27 0.89 -0.86; Hf -0.32 3.09 -1.70; O 3.19 0.62 1.43"}, "hops": [{"top_eV": 1.66, "neighbours_at_the_top_Å": "O 2.09, O 2.27, O 2.37, Si 2.53, Hf 2.60", "next_site_eV": 0.76, "neighbours_there_Å": "O 2.04, O 2.13, Si 2.31, O 2.37", "guest_moves_Å": 4.9, "film's_largest_move_Å": 0.9, "lesser_sites_passed": 5}, {"top_eV": 1.31, "neighbours_at_the_top_Å": "O 2.08, O 2.17, O 2.28", "next_site_eV": 0.68, "neighbours_there_Å": "O 2.02, O 2.04, O 2.38, Hf 2.60", "guest_moves_Å": 1.8, "film's_largest_move_Å": 0.8, "lesser_sites_passed": 1}, {"top_eV": 1.4, "neighbours_at_the_top_Å": "O 2.08, O 2.13, Hf 2.63, O 2.68", "next_site_eV": 0.5, "neighbours_there_Å": "O 1.97, O 2.03, Hf 2.57", "guest_moves_Å": 2.2, "film's_largest_move_Å": 0.9}, {"top_eV": 1.72, "neighbours_at_the_top_Å": "O 2.20, O 2.21, O 2.25, O 2.51, Hf 2.52, O 2.62", "next_site_eV": 0.99, "neighbours_there_Å": "O 2.07, O 2.10, O 2.28, Hf 2.43", "guest_moves_Å": 2.7, "film's_largest_move_Å": 1.1, "lesser_sites_passed": 3}, {"top_eV": 1.69, "neighbours_at_the_top_Å": "O 2.17, O 2.29, O 2.40, Hf 2.42, O 2.62", "next_site_eV": 1.26, "neighbours_there_Å": "O 2.23, O 2.26, O 2.28, O 2.31, Hf 2.43", "guest_moves_Å": 1.2, "film's_largest_move_Å": 1.1, "lesser_sites_passed": 1}, {"top_eV": 1.76, "neighbours_at_the_top_Å": "O 2.05, O 2.21, O 2.27, Hf 2.54", "next_site_eV": 1.47, "neighbours_there_Å": "O 2.10, O 2.14, O 2.50, Hf 2.54, O 2.60", "guest_moves_Å": 2.4, "film's_largest_move_Å": 0.4, "lesser_sites_passed": 1}], "film's_bonds_changed_at_the_end": {"broken": {"Hf–O": 3}, "made": {"Hf–O": 2, "Si–O": 1}}, "lasting_change_in_the_film_eV": 1.16}}, "cell 2": {"search": "326 pulls and 30 bands met 91 sites and 25 converged saddles, in 9,733 force calls, of which the last 4,011 gained little or nothing.", "barrier_eV": {"r²SCAN": 1.43, "r²SCAN+rVV10": 1.44, "PBEsol": 1.42, "HSE06": 1.39, "DD-PBE0": 1.43}, "r²SCAN": {"lowest_site": {"film's_bonds_changed": {"broken": {"Hf–O": 3}, "made": {"Hf–O": 1}}, "neighbours_Å": "O 2.12, O 2.17, O 2.51, Hf 2.56", "guest's_Bader_charge_e": 0.24, "cell's_moment_μB": 1.0, "guest's_Hirshfeld_moment_μB": 0.92, "highest_filled_level": {"over_the_film's_valence_edge_eV": 1.92, "share_on_the_guest": 0.81}, "lowest_empty_level": {"over_the_film's_valence_edge_eV": 3.64, "share_on_the_guest": 0.76}, "film's_strain_energy_eV": 1.49, "atoms_within_3.6_Å_of_the_guest_xyz": "O 0.51 -1.58 1.31; O -0.86 1.42 -1.40; O -0.61 1.50 1.92; Hf -1.65 -0.53 -1.88; O 2.02 -1.55 -1.08; Hf 0.51 -2.73 -0.32; O -2.82 0.91 0.71; Si -2.19 1.10 2.18; O -0.81 -2.20 -2.31; Si -1.46 2.91 -1.45; O -3.19 -1.31 -1.04"}, "highest_top": {"distance_from_the_lowest_site_Å": 1.8, "film's_bonds_changed_since_then": {"broken": {"Hf–O": 2}}, "neighbours_Å": "O 2.19, O 2.19, O 2.54, O 2.54, Hf 2.56, Hf 2.67", "guest's_Bader_charge_e": 0.18, "cell's_moment_μB": 1.0, "guest's_Hirshfeld_moment_μB": 0.89, "highest_filled_level": {"over_the_film's_valence_edge_eV": 2.91, "share_on_the_guest": 0.82}, "lowest_empty_level": {"over_the_film's_valence_edge_eV": 4.64, "share_on_the_guest": 0.73}, "film's_strain_energy_eV": 0.66, "atoms_within_3.6_Å_of_the_guest_xyz": "O 0.55 -1.39 -1.59; O -1.63 -1.23 0.78; O 1.67 1.91 0.08; O 0.88 0.64 2.30; Hf -0.29 -1.04 2.32; Hf -1.21 -2.22 -0.87; Si 1.32 2.00 1.67; O -2.23 1.93 1.29; O -2.25 -1.06 -2.26"}, "hops": [{"top_eV": 1.43, "neighbours_at_the_top_Å": "O 2.19, O 2.19, O 2.54, O 2.54, Hf 2.56, Hf 2.67", "next_site_eV": 0.93, "neighbours_there_Å": "O 1.99, O 2.08, Hf 2.60", "guest_moves_Å": 3.0, "film's_largest_move_Å": 1.3, "lesser_sites_passed": 1}, {"top_eV": 1.22, "neighbours_at_the_top_Å": "O 2.17, Hf 2.60", "next_site_eV": 0.71, "neighbours_there_Å": "O 2.19, O 2.30, O 2.51, Hf 2.73, Hf 2.82", "guest_moves_Å": 3.0, "film's_largest_move_Å": 0.8, "lesser_sites_passed": 1}, {"top_eV": 1.34, "neighbours_at_the_top_Å": "O 2.30, O 2.32, Hf 2.50, O 2.58", "next_site_eV": 0.75, "neighbours_there_Å": "O 2.06, O 2.13", "guest_moves_Å": 2.7, "film's_largest_move_Å": 0.8, "lesser_sites_passed": 1}, {"top_eV": 1.24, "neighbours_at_the_top_Å": "O 2.08, O 2.53", "next_site_eV": 0.73, "neighbours_there_Å": "O 2.10, O 2.14, O 2.54", "guest_moves_Å": 3.1, "film's_largest_move_Å": 0.5, "lesser_sites_passed": 1}, {"top_eV": 0.92, "neighbours_at_the_top_Å": "O 2.14, O 2.16, O 2.49", "next_site_eV": 0.17, "neighbours_there_Å": "O 1.98, O 2.03, Hf 3.22", "guest_moves_Å": 2.5, "film's_largest_move_Å": 0.4, "lesser_sites_passed": 1}, {"top_eV": 0.62, "neighbours_at_the_top_Å": "O 2.04, O 2.35, O 2.42, Hf 2.47", "next_site_eV": 0.2, "neighbours_there_Å": "O 2.02, O 2.11, Hf 2.47", "guest_moves_Å": 1.7, "film's_largest_move_Å": 0.7}], "film's_bonds_changed_at_the_end": {"broken": {"Hf–O": 5}, "made": {"Hf–O": 2}}, "lasting_change_in_the_film_eV": 0.17}}, "cell 3": {"search": "227 pulls and 14 bands met 66 sites and 17 converged saddles, in 5,851 force calls, of which the last 3,805 gained little or nothing.", "barrier_eV": {"r²SCAN": 0.9, "r²SCAN+rVV10": 0.93, "PBEsol": 1.07, "HSE06": 0.85, "DD-PBE0": 0.84}, "r²SCAN": {"lowest_site": {"film's_bonds_changed": {"broken": {"Hf–O": 1}}, "neighbours_Å": "O 2.15, O 2.18, O 2.46, Hf 2.58", "guest's_Bader_charge_e": 0.2, "cell's_moment_μB": 1.0, "guest's_Hirshfeld_moment_μB": 0.92, "highest_filled_level": {"over_the_film's_valence_edge_eV": 2.2, "share_on_the_guest": 0.79}, "lowest_empty_level": {"over_the_film's_valence_edge_eV": 3.87, "share_on_the_guest": 0.76}, "film's_strain_energy_eV": 0.87, "atoms_within_3.6_Å_of_the_guest_xyz": "O -1.37 -0.06 -1.66; O 0.62 -0.27 2.07; O 0.12 -2.20 -1.10; Hf -2.56 0.30 0.10; Si -0.84 -0.96 2.37; O 2.57 -0.74 -0.84; O -1.06 -2.32 1.56; O -2.03 0.15 2.28; O 1.99 1.81 -1.65; Si 3.04 0.78 -0.93; Hf -0.57 -1.35 -3.05; Hf -1.50 -3.04 -0.21; O -3.07 -1.67 -0.32"}, "highest_top": {"distance_from_the_lowest_site_Å": 5.8, "film's_bonds_changed_since_then": {"made": {"Hf–O": 1}}, "neighbours_Å": "O 2.22, O 2.39, O 2.54, Hf 2.55", "guest's_Bader_charge_e": 0.23, "cell's_moment_μB": 1.0, "guest's_Hirshfeld_moment_μB": 0.99, "highest_filled_level": {"over_the_film's_valence_edge_eV": 3.24, "share_on_the_guest": 0.85}, "lowest_empty_level": {"over_the_film's_valence_edge_eV": 4.71, "share_on_the_guest": 0.69}, "film's_strain_energy_eV": 0.58, "atoms_within_3.6_Å_of_the_guest_xyz": "O -1.43 -1.09 -1.30; O 0.72 -2.10 0.90; O 1.37 2.11 -0.34; Hf -0.41 -1.13 2.25; O -2.64 1.02 -0.16; O -0.61 0.80 2.79; Si -2.84 -0.39 -0.92; O 1.05 -1.02 -2.75; O 3.33 0.45 0.35; Hf -0.49 -2.22 -2.70; Si 2.97 2.00 -0.01; O -0.17 1.89 -3.04"}, "hops": [{"top_eV": 0.43, "neighbours_at_the_top_Å": "O 2.29, O 2.47, Hf 2.52", "next_site_eV": 0.25, "neighbours_there_Å": "O 2.33, O 2.38, Hf 2.61", "guest_moves_Å": 1.8, "film's_largest_move_Å": 0.3}, {"top_eV": 0.82, "neighbours_at_the_top_Å": "O 2.24, O 2.58, O 2.63, O 2.64, Hf 2.65, Hf 3.60", "next_site_eV": 0.59, "neighbours_there_Å": "O 2.17, O 2.23, O 2.43, O 2.49, Hf 2.70", "guest_moves_Å": 1.7, "film's_largest_move_Å": 0.6, "lesser_sites_passed": 1}, {"top_eV": 0.8, "neighbours_at_the_top_Å": "O 2.01, O 2.04, Hf 2.62", "next_site_eV": 0.53, "neighbours_there_Å": "O 2.03, O 2.04", "guest_moves_Å": 1.9, "film's_largest_move_Å": 0.4}, {"top_eV": 0.9, "neighbours_at_the_top_Å": "O 2.22, O 2.39, O 2.54, Hf 2.55", "next_site_eV": 0.21, "neighbours_there_Å": "O 2.14, O 2.16, O 2.53, Hf 2.66", "guest_moves_Å": 2.5, "film's_largest_move_Å": 0.6, "lesser_sites_passed": 2}, {"top_eV": 0.63, "neighbours_at_the_top_Å": "O 2.21, O 2.40, O 2.46, Hf 2.61, O 2.65", "next_site_eV": 0.36, "neighbours_there_Å": "O 2.20, O 2.22, O 2.56, Hf 2.62", "guest_moves_Å": 1.6, "film's_largest_move_Å": 0.7, "lesser_sites_passed": 1}, {"top_eV": 0.82, "neighbours_at_the_top_Å": "O 2.18, O 2.48, Hf 2.57", "next_site_eV": 0.76, "neighbours_there_Å": "O 2.22, O 2.22, O 2.67, Hf 2.73", "guest_moves_Å": 1.9, "film's_largest_move_Å": 0.8, "lesser_sites_passed": 1}], "film's_bonds_changed_at_the_end": {"broken": {"Hf–O": 1}, "made": {"Hf–O": 1}}, "lasting_change_in_the_film_eV": 0.0}}}, "doubts": ["Some of these results are doubtful; see the notes after them."], "notes_on_the_results": {"doubts": ["In cell 1 the guest leaves the film damaged, so a lower way probably exists, which may be a collective one."]}, "run_times": ["further relaxations at one charge, in r²SCAN at the searches' cutoff, in our DFT code, 3 runs (109 atoms): 2,028 to 3,710 s each on 16 vCPUs (AMD EPYC, AMD EPYC 9755, Intel Xeon).", "a stretch of the search for hops, in r²SCAN at the searches' cutoff, in our DFT code, 7 runs (109 atoms): 7,659 to 9,910 s each on 16 vCPUs (AMD EPYC, Intel Xeon).", "a stretch of the search for hops, in r²SCAN at the searches' cutoff, in our DFT code, 3 runs (109 atoms): 1,232 to 2,353 s each on one H100.", "bands that could complete a lower chain, in r²SCAN at the searches' cutoff, in our DFT code, 2 runs (109 atoms): 58 to 129 s each on one H100.", "single points in r²SCAN, with the search for lower states, in our DFT code, 11 runs (108 to 109 atoms): 63 to 3,216 s each on 8 vCPUs (AMD EPYC, Intel Xeon).", "single points in r²SCAN, then r²SCAN+rVV10, then PBEsol, with the search for lower states, in our DFT code, 9 runs (109 atoms): 194 to 699 s each on 8 vCPUs (AMD EPYC, Intel Xeon).", "single points in HSE06, then DD-PBE0, with the search for lower states, in our DFT code, 9 runs (109 atoms): 31 to 75 s each on one H100.", "relaxations of the film with the guest taken out, in r²SCAN at the searches' cutoff, in our DFT code, 3 runs (108 atoms): 215 to 465 s each on 4 vCPUs (AMD EPYC, Intel Xeon)."]}